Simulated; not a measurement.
{"formula": "AlAsSe4", "space_group": "C2/c", "property": "band gap", "method": {"name": "HSE06, without phonons or spin–orbit coupling, but for the values that name the coupling", "program": "dft", "known_error": "In our tests on 150 semiconductors to which it gave 1 to 4 eV, HSE06 missed the measured gap by 0.3 eV on average, and was up to about 1 eV too narrow in ionic ones."}, "notes": ["Coordinates of k are in the reciprocal axes of the conventional cell."], "values": {"band_gap_eV": 1.63, "gap_type": "indirect", "valence_top_at": "Γ", "conduction_bottom_at": "zone-boundary point k = (1, 0, 0)", "least_direct_gap_eV": 1.69, "least_direct_gap_at": "zone-boundary point k = (1, 0, 0)", "band_gap_with_spin_orbit_eV": 1.63}, "structure": {"cell": {"a": 11.114, "b": 6.127, "c": 11.17, "beta": 113.77}, "sites": [["Al", "4e", 0, 0.0677, 0.25], ["As", "4e", 0, 0.5663, 0.25], ["Se", "8f", 0.0464, 0.1906, 0.925], ["Se", "8f", 0.1757, 0.3264, 0.2941]], "relaxed_in": "r²SCAN+rVV10", "starting_structure": "a calculated one from the Alexandria database"}, "ground_state": {"method": "r²SCAN+rVV10", "program": "dft", "energy_above_hull_meV_per_atom": 110, "band_gap_eV": 0.99, "magnetic_order": "none"}, "notes_on_the_results": {"notes": ["Spin–orbit coupling doesn't change the gap in r²SCAN on this structure, and so is taken not to change HSE06's.", "The remaining notes are on the crystal's structure and ground state.", "The crystal's relaxation began in space group P-1 with 12 atoms in the primitive cell, and ended within 0.03 Å of the higher symmetry of space group C2/c."]}, "run_times": {"this_property": ["HSE06 single point with band energies (12 atoms, 60 k-points, bands at 8 k-points): 28 s on 32 vCPUs (AMD EPYC).", "r²SCAN single point (12 atoms, 32 k-points): 14 s on 4 vCPUs (AMD EPYC).", "r²SCAN single point (12 atoms, 108 k-points): 12 s on 16 vCPUs (AMD EPYC).", "r²SCAN single point with band energies (12 atoms, 32 k-points, bands at 111 k-points): 14 s on 16 vCPUs (AMD EPYC).", "r²SCAN single point with band energies (12 atoms, 32 k-points, bands at 22 k-points): 13 s on 4 vCPUs (AMD EPYC).", "r²SCAN+SOC single point with band energies (12 atoms, 32 k-points, with a search for the band edges over many further k-points): 19 s on 16 vCPUs (AMD EPYC).", "Together these used 29 vCPU-minutes.", "Of these, the runs added for a study of the band edges with spin–orbit coupling (methods run: r²SCAN, r²SCAN+SOC) used 14 vCPU-minutes.", "A calculation may also rest on runs that weren't added for it."]}}